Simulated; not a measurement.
{"property": "how strain changes a hop's barrier", "host": "zinc-blende BN", "formula": "BN", "defect": "Sc on a site of B paired with a vacancy of B", "symbol": "Sc_B–v_B", "method": "Plane-wave PAW DFT, in a supercell of 256 sites with one k-point away from Γ, Gaussian smearing of 0.01 eV and no symmetry, at 0 K and without vibrations, dispersion or spin–orbit coupling. The starts are the lowest form and the highest saddle of the lowest path for long-range travel that a search with elastic bands had found in r²SCAN, without strain and with an older build. That path keeps the vacancy within 3.7 Å of the guest. r²SCAN relaxed the atoms to 0.005 eV/Å without strain, and to 0.01 at each strain of the series. The saddle, to twice those forces, came from a minimum-mode search that tested its curvature and order once but not its ends, and was mostly followed by relaxations across that mode and our own Newton steps along it. HSE06 and PBEsol each moved the atoms again, without strain. Each method has its own lattice and elastic constants, and its cutoff's middle is 570 eV in r²SCAN, 510 eV in HSE06 and 510 eV in PBEsol. Each relaxed cell was searched for lower electronic states. A strained one starts from the unstrained structure and magnetic order, so another form may come lower under strain. Dipoles come from the stress less the perfect supercell's, averaged over the defect's own symmetry. Charged formation energies have Kumagai and Oba's correction, with r²SCAN's static permittivity and its slope in the strain. Their dipoles take the band edge's own slope, in place of the program's estimated offset. A barrier is a plain difference of energies.", "known_error": "This kind missed its check against measurements. The main methods missed five measured migration volumes, all small, by 93% of their mean size on average. Only one was in a host with a gap, germanium, where r²SCAN has the right sign but over twice the size. No saddle's anisotropy was checked. A migration volume can depend on the supercell's size, mostly in oxides and Ge. In r²SCAN a larger supercell changed 13 of 77 migration volumes by over 10% and 0.5 Å³, with a median of 19% among those. Ten of them were among the 32 in oxides, and two among the five in Ge.", "definitions": "Strain and stress are positive in tension. The conventional cell's a lies along x and its b in the plane of x and y, and tensors are listed as xx, yy, zz, yz, xz and xy. The elastic dipole is minus the formation energy's slope in the strain, with the atoms' chemical potentials fixed. The relaxation volume is that energy's slope in the pressure, where 1 Å³ is 6.24 meV/GPa. It's the crystal's change of volume at a fixed number of sites. An atom's listed neighbours are only its nearest, and may leave out bonds that are over about a tenth longer. So these volumes and the series leave out the new site that a vacancy's atom may take elsewhere, which its formation volume and enthalpy would include. A charged defect's values depend on where its electrons go, and have the Fermi level tied to the valence band's top unless they name the conduction band. Where a strain splits either edge, dipoles and slopes take its mean. The barrier is the saddle's energy over the lowest form's, which needn't lie beside it, and leaves out the defect's formation. The migration dipole is the saddle's less the mean over the lowest form's orientations, and a positive migration volume means that pressure raises the barrier. Under biaxial strain the crystal is a film on the named plane with a free face, and under uniaxial stress a bar along the named direction with free sides, both by linear elasticity. Slopes are for the printed orientation under each equivalent plane or direction. The series takes at each sign the one that lowers the energy most, as if the defect could turn, and does so for the form and the saddle separately, so it gives the easiest copy of this hop, which needn't be enough for long-range travel. The barrier's slopes hold only while a strain splits the lowest form's orientations by less than kT.", "notes": ["This charge needn't be the stable one at a given Fermi level."], "host_crystal": {"space_group": "F-43m", "a_b_c_Å": {"r²SCAN": [3.61, 3.61, 3.61], "HSE06": [3.596, 3.596, 3.596], "PBEsol": [3.606, 3.606, 3.606]}, "volume_per_atom_Å3": {"r²SCAN": 5.88, "HSE06": 5.81, "PBEsol": 5.86}, "bulk_modulus_GPa": {"r²SCAN": 390, "HSE06": 404, "PBEsol": 386}, "elastic_constants_in_r²SCAN_GPa": {"C11": 823, "C12": 174, "C44": 467}, "band_gap_eV": {"r²SCAN": 5.0, "HSE06": 5.8, "PBEsol": 4.29}, "gap_under_pressure_meV_per_GPa": {"r²SCAN": 3.3, "HSE06": 3.3, "PBEsol": 2.7}}, "lowest_form": {"charge": -3, "net_spin_μB": 0, "structure_in_r²SCAN": {"point_group_within_0.04_Å": "mm2", "in_words": "One Sc lies between the sites, with 1 N at 1.74 Å, 4 N at 2.06 Å, 2 B at 2.19 Å and 1 N at 2.49 Å. One N has 2 B at 1.37 Å and 1 Sc at 1.74 Å, and lies 0.57 Å from a site of N, which in the perfect crystal has 4 neighbours at a mean 1.56 Å. A site of B, which in the perfect crystal has 4 neighbours at a mean 1.56 Å, is empty, with 3 N at 1.67 to 1.78 Å and 1 N at 1.95 Å from its middle. A second has the same distances.", "nearest_atoms_Å": ["N 0.00 0.00 -1.17", "Sc 0.00 0.00 0.57", "B 0.91 -0.91 -1.67", "B -0.91 0.91 -1.67", "N 1.85 1.85 -0.69", "N -1.85 -1.85 -0.69", "N 1.91 -0.14 1.34", "N -0.14 1.91 1.34", "N 0.14 -1.91 1.34", "N -1.91 0.14 1.34", "B 1.02 -1.02 2.22", "B -1.02 1.02 2.22", "N 0.00 0.00 3.06"]}, "Bader_charges_and_volumes_in_r²SCAN": "Sc +1.81 e and 7.4 Å³; N -2.09 e and 9.8 Å³; the perfect host's B +2.26 e and 1.5 Å³; the perfect host's N -2.26 e and 10.3 Å³", "elastic_dipole_eV": {"r²SCAN": [31.9, 31.9, 53.7, 0.0, 0.0, -12.2], "HSE06": [32.7, 32.7, 54.5, 0.0, 0.0, -12.4], "PBEsol": [29.9, 29.9, 50.5, 0.0, 0.0, -11.6]}, "relaxation_volume_Å3": {"r²SCAN": 16.1, "HSE06": 15.8, "PBEsol": 15.3}, "relaxation_volume_with_the_Fermi_level_at_the_conduction_band_Å3": {"r²SCAN": 14.5, "HSE06": 14.2, "PBEsol": 13.9}}, "saddle": {"charge": -3, "net_spin_μB": 0, "structure_in_r²SCAN": {"point_group_within_0.04_Å": "1", "in_words": "One Sc lies between the sites, with 3 N at 1.80 to 1.90 Å, 2 B at 2.24 to 2.25 Å, 3 N at 2.32 to 2.37 Å, 2 B at 2.50 to 2.57 Å and 1 N at 2.53 Å. One B lies between the sites, with 1 N at 1.41 Å and 1 N at 1.70 Å. A site of B, which in the perfect crystal has 4 neighbours at a mean 1.56 Å, is empty, with 1 N at 1.59 Å and 3 N at 1.88 to 2.01 Å from its middle. A site of B, which in the perfect crystal has 4 neighbours at a mean 1.56 Å, is empty, with 4 N at 1.65 to 1.70 Å from its middle. A site of B, which in the perfect crystal has 4 neighbours at a mean 1.56 Å, is empty, with 4 N at 1.62 to 1.72 Å from its middle. The host's other largest moves are N by 0.49 Å, N by 0.36 Å and N by 0.32 Å.", "nearest_atoms_Å": ["Sc 0.30 -1.27 -0.17", "B -0.35 1.07 0.41", "N 1.04 0.94 0.21", "N -0.92 -2.64 -1.59", "N -0.96 2.73 0.33", "N -0.96 1.10 2.00", "N -0.98 0.88 -1.59", "N -1.30 -0.59 0.30", "N 1.01 2.85 -1.66", "N 1.02 -0.97 2.06", "N 1.09 -0.65 -1.78", "N 1.12 -2.88 0.41", "B 1.89 0.20 -0.78", "B 1.94 -1.85 1.25", "N 2.76 -0.87 0.22", "B -1.88 -1.64 1.13"]}, "Bader_charges_and_volumes_in_r²SCAN": "Sc +1.78 e and 7.3 Å³; B +2.10 e and 2.1 Å³", "elastic_dipole_eV": {"r²SCAN": [56.7, 32.4, 30.7, -11.1, -4.8, -13.6], "HSE06": [57.4, 32.4, 31.1, -11.1, -5.3, -14.2], "PBEsol": [53.2, 30.0, 28.2, -10.6, -5.4, -13.8]}, "relaxation_volume_Å3": {"r²SCAN": 16.4, "HSE06": 16.0, "PBEsol": 15.4}, "relaxation_volume_with_the_Fermi_level_at_the_conduction_band_Å3": {"r²SCAN": 14.8, "HSE06": 14.4, "PBEsol": 14.1}}, "hop": {"largest_moves_between_its_ends": "B by (0.0, -1.7, 1.8) Å and Sc by (-0.3, -0.8, -0.9) Å", "barrier_eV": {"r²SCAN": 4.48, "HSE06": 4.55, "PBEsol": 4.18}, "migration_dipole_eV": {"r²SCAN": [17.6, -6.7, -8.4, -11.1, -4.8, -13.6], "HSE06": [17.5, -7.4, -8.8, -11.1, -5.3, -14.2], "PBEsol": [16.5, -6.7, -8.4, -10.6, -5.4, -13.8]}, "migration_volume_Å3": {"r²SCAN": 0.3, "HSE06": 0.2, "PBEsol": 0.2}, "slopes_of_the_barrier": {"meV_per_%_of_biaxial_strain": {"(0 0 1)": {"r²SCAN": -145, "HSE06": -140, "PBEsol": -137}, "(0 1 0)": {"r²SCAN": -120, "HSE06": -120, "PBEsol": -111}, "(1 0 0)": {"r²SCAN": 225, "HSE06": 240, "PBEsol": 227}}, "meV_per_%_of_strain_under_uniaxial_stress": {"[1 1 0]": {"r²SCAN": 63, "HSE06": 70, "PBEsol": 67}, "[1 -1 0]": {"r²SCAN": -208, "HSE06": -211, "PBEsol": -206}, "[1 0 -1]": {"r²SCAN": -108, "HSE06": -113, "PBEsol": -110}, "[0 1 1]": {"r²SCAN": 224, "HSE06": 231, "PBEsol": 220}, "[0 1 -1]": {"r²SCAN": 3, "HSE06": 11, "PBEsol": 10}, "[1 0 1]": {"r²SCAN": -13, "HSE06": -9, "PBEsol": -3}}}, "classical_rates_with_an_assumed_prefactor_of_1e13_per_s": {"at_400_°C": {"log10_of_hops_per_s": {"r²SCAN": -20.5, "HSE06": -21.0, "PBEsol": -18.3}, "factor_at_1_GPa_of_pressure": {"r²SCAN": 0.96, "HSE06": 0.98, "PBEsol": 0.98}, "range_of_the_methods_in_decades": 2.8}}}, "agreement_of_the_methods": "Each of the defect's volumes and slopes has 3 methods. Of the 13 that aren't close to zero, they agree on every sign, and their range is a median 5% of the largest size. With r²SCAN in a supercell of 512 sites with its own shape and k-point, the migration volume is 0.3 Å³ against 0.3, which differs by 0% of the host's volume per atom. Its dipole's components change by up to 0.2 eV and its principal values by 0.3, of at most 23.7. The barrier there is 4.47 eV against 4.48, a change of 0.3%.", "series_in_r²SCAN": {"hydrostatic_pressure": {"volume_change_%": [-1.5, 0.0, 1.5], "pressure_GPa": [6.04, 0.0, -5.69], "lowest_form": {"mean_distance_from_Sc_to_its_1_nearest_N_Å": [1.734, 1.742, 1.751], "mean_distance_from_an_empty_site_of_B_to_its_neighbours_less_any_that_has_left_its_site_Å": [1.784, 1.796, 1.808]}, "saddle": {"mean_distance_from_Sc_to_its_3_nearest_N_Å": [1.858, 1.866, 1.875], "mean_distance_from_an_empty_site_of_B_to_its_neighbours_less_any_that_has_left_its_site_Å": [1.72, 1.731, 1.743]}, "barrier_eV": [4.492, 4.48, 4.467]}, "biaxial_strain_on_(0 0 1)_unless_another_is_named": {"strain_%": [-2.0, -1.0, 0.0, 1.0, 2.0], "stress_GPa": [-19.91, -9.59, 0.0, 8.9, 17.17], "volume_change_per_unit_strain": 1.58, "lowest_form": {"plane": ["(0 0 1)", "(0 0 1)", null, "(0 1 0)", "(0 1 0)"], "mean_distance_from_Sc_to_its_1_nearest_N_Å": [1.73, 1.736, 1.742, 1.752, 1.763], "mean_distance_from_an_empty_site_of_B_to_its_neighbours_less_any_that_has_left_its_site_Å": [1.773, 1.784, 1.796, 1.809, 1.822]}, "saddle": {"plane": ["(1 0 0)", "(1 0 0)", null, "(0 0 1)", "(0 0 1)"], "mean_distance_from_Sc_to_its_3_nearest_N_Å": [1.852, 1.859, 1.866, 1.875, 1.884], "mean_distance_from_an_empty_site_of_B_to_its_neighbours_less_any_that_has_left_its_site_Å": [1.709, 1.72, 1.731, 1.744, 1.757]}, "barrier_eV": [4.446, 4.463, 4.48, 4.424, 4.334]}, "uniaxial_stress_along_[1 1 0]_unless_another_is_named": {"strain_%": [-1.0, 0.0, 1.0], "stress_GPa": [-9.6, 0.0, 8.99], "volume_change_per_unit_strain": 0.79, "lowest_form": {"direction": ["[1 1 0]", null, "[1 0 -1]"], "mean_distance_from_Sc_to_its_1_nearest_N_Å": [1.741, 1.742, 1.75], "mean_distance_from_an_empty_site_of_B_to_its_neighbours_less_any_that_has_left_its_site_Å": [1.791, 1.796, 1.801]}, "saddle": {"direction": ["[0 1 1]", null, "[1 -1 0]"], "mean_distance_from_Sc_to_its_3_nearest_N_Å": [1.865, 1.866, 1.875], "mean_distance_from_an_empty_site_of_B_to_its_neighbours_less_any_that_has_left_its_site_Å": [1.725, 1.731, 1.737]}, "barrier_eV": [4.483, 4.48, 4.342]}}, "run_times": ["r²SCAN relaxation and search for lower states of the perfect supercell, in the DFT code (256 atoms): 100 s on 8 vCPUs (AMD EPYC).", "r²SCAN relaxation and search for lower states, in the DFT code (255 atoms): 292 s on 8 vCPUs (AMD EPYC 9755).", "r²SCAN relaxations and searches for lower states under strain of the perfect supercell, in the DFT code, 8 runs (256 atoms): 153 to 431 s each on 8 vCPUs (AMD EPYC).", "r²SCAN relaxations and searches for lower states under strain, in the DFT code (255 atoms): 1,776 s on 8 vCPUs (AMD EPYC 9755).", "r²SCAN saddle search and search for lower states, in the DFT code (255 atoms): 835 s on 8 vCPUs (AMD EPYC 9755).", "r²SCAN saddle searches and searches for lower states under strain, in the DFT code (255 atoms): 1,642 s on 8 vCPUs (AMD EPYC 9755).", "HSE06 relaxation and search for lower states of the perfect supercell, in the DFT code (256 atoms): 29 s on one H200.", "HSE06 relaxation and search for lower states, in the DFT code (255 atoms): 31 s on one H100.", "HSE06 saddle search and search for lower states, in the DFT code (255 atoms): 33 s on one H100.", "PBEsol relaxation and search for lower states of the perfect supercell, in the DFT code (256 atoms): 63 s on 8 vCPUs (AMD EPYC).", "PBEsol relaxation and search for lower states, in the DFT code (255 atoms): 149 s on 8 vCPUs (AMD EPYC 9755).", "PBEsol saddle search and search for lower states, in the DFT code (255 atoms): 159 s on 8 vCPUs (AMD EPYC 9755).", "r²SCAN relaxation and search for lower states of the perfect supercell, in the DFT code (512 atoms): 423 s on 16 vCPUs (Intel Xeon).", "r²SCAN relaxation and search for lower states, in the DFT code (511 atoms): 705 s on 16 vCPUs (AMD EPYC 9755).", "r²SCAN saddle search and search for lower states, in the DFT code (511 atoms): 726 s on 16 vCPUs (AMD EPYC 9755)."]}